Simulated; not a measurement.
{"property": "XPS core-level shifts at a defect", "host": "hexagonal La₂O₃", "formula": "La2O3", "space_group": "P-3m1", "defect": "Hf on a site of La next to Sr on a site of La", "symbol": "Hf_La–Sr_La(0)", "charge": 0, "series": ["Core-level shifts of Hf in hexagonal La₂O₃", "Core-level shifts of Sr in hexagonal La₂O₃", "Core-level shifts of the host's atoms around a guest on a site of La next to Sr on a site of La in hexagonal La₂O₃"], "method": "Every value is calculated by DFT, and not measured, in the plane-wave PAW program VASP 6.6.1. The cell has 120 sites, on a lattice from r²SCAN in our DFT code, with one mean-value k-point, a cutoff of 410 eV and the PAW files Hf_sv_GW, La, O and Sr_sv. The start is the lowest state of this charge in an earlier search of many sites, shapes and spins, in r²SCAN and HSE06. Its relaxation is in the meta-GGA r²SCAN, as a closed shell. That state's bonds, charges and core levels are used to choose at most three atoms, within 5.5 Å of the defect. On that structure, r²SCAN, the screened hybrid HSE06 and the GGA PBEsol give each one's binding energy as the difference of two total energies (ΔSCF), without and with a whole core hole. Its electron leaves the cell, the valence electrons relax, and the atoms and the other core electrons are held. The hole has no spin, and there is no spin–orbit coupling. Such an energy holds a constant of the PAW file, so only its shift is given, from a reference in the same supercell. Our own code aligns each cell with the perfect one by its far atoms' core levels, and takes out the potential of a charged defect's images, as Kumagai and Oba's point charges (Phys. Rev. B 89, 195205) in the crystal's calculated static permittivity. Bader charges are from critic2, with the smooth valence density summed in the whole density's basins, so they can differ from all-electron ones. The warm-ups start from neutral atoms' density, which in a charged cell draws a harmless warning from VASP's mixer (BRMIX).", "definitions": "A positive shift is to a higher binding energy. It's that between two peaks of one sample, with one Fermi level, in the limit of few defects. A defect that moves the Fermi level also moves all the peaks together, which isn't counted. A charged defect's own potential is counted, with no screening by free carriers or by a nearby defect of the other sign. The initial-state part is from the Kohn–Sham core level in the ground state, and the screening part is the rest, which is negative where the electrons screen the hole better than at the reference. The final state is the one that an SCF with a closed shell reached, and there are no satellites, widths or intensities. Few atoms lie beside a dilute defect, so a shift doesn't show that its peak could be seen. A small v is a vacancy.", "lab_check": "This method missed its lab check, whose mark was a mean miss of 25%. On 36 shifts of a host's atom with one or two known bonds changed, r²SCAN's mean miss was 0.63 eV, or 56% of the measured shifts' mean size (59% in HSE06 and 52% in PBEsol). Of the 34 that were measured at 0.3 eV or more, it gave 33 the right sign and 1 almost no shift, but it gave the smaller shift of Si–H in silicon the wrong sign. All are lines of O, C, Si, Ge or As, so no metal's line was checked, and none was measured at a lone defect in a bulk crystal. They are of the same bond at a surface, at an interface or in a film, where its strain, screening and charge differ. Our shift was too large in 13 of the 14 where our defect was charged (mostly O–H), and too small in 15 of the 22 where it was neutral. On 6 shifts between two forms of a guest, mostly in heavily doped or implanted samples, r²SCAN's mean miss was 2.55 eV (89%), with every sign right. Most of that miss is from two shifts in SiO₂ between forms of opposite charge, which it made about 2.5 times too large.", "known_error": "In our tests in r²SCAN, a cell about twice as large moved 35 shifts at 16 charged defects by a mean 0.02 eV (1.5% of their mean size) and at most 0.08, and 12 shifts at 6 neutral ones by a mean 0.04 eV (6%) and at most 0.15, at a deep defect in silicon. A cutoff of 600 eV with harder PAW files for the light elements moved 20 shifts by a mean 0.01 eV (0.7%). Like atoms' core levels in the perfect cells differ by up to 0.04 eV, and mostly by under 0.01, so a shift of under 0.1 eV means little. Searching 61 defects again, with three times the random moves, found a lower state at 7 of their 183 stable charges (4%).", "notes": ["In our tests on a few gas molecules, this PAW file for Hf, with its frozen core, made Hf 4f shifts from the HfO₂ molecule's line about 0.3 eV (19%) larger than all-electron ΔSCF's in PySCF."], "lines": [{"line": "Hf 4f", "atom": "Hf1", "which": "the defect's own Hf", "neighbours_in_r²SCAN": "6 O at 2.08 to 2.20 Å", "Bader_charge_in_r²SCAN_e": 2.59, "against": "the line of Hf_La(+1) in the same crystal", "shift_eV": {"r²SCAN": -0.14, "HSE06": -0.14, "PBEsol": -0.13}, "agreement_between_methods": "The three methods agree on the sign. They span 0.01 eV, or 7% of their mean size.", "parts_in_r²SCAN_eV": {"initial_state": -0.14, "screening": 0.0}, "alignment_and_images_included_in_r²SCAN_eV": -0.19, "reference_sites_in_r²SCAN": [{"neighbours": "6 O at 2.11 to 2.17 Å", "Bader_charge_e": 2.59}]}, {"line": "Sr 3d", "atom": "Sr2", "which": "the defect's own Sr", "neighbours_in_r²SCAN": "7 O at 2.43 to 3.02 Å", "Bader_charge_in_r²SCAN_e": 1.58, "against": "the line of Sr_La(-1) in the same crystal", "shift_eV": {"r²SCAN": 0.33, "HSE06": 0.35, "PBEsol": 0.32}, "agreement_between_methods": "The three methods agree on the sign. They span 0.03 eV, or 9% of their mean size.", "parts_in_r²SCAN_eV": {"initial_state": 0.32, "screening": 0.01}, "alignment_and_images_included_in_r²SCAN_eV": 0.05, "reference_sites_in_r²SCAN": [{"neighbours": "7 O at 2.44 to 2.85 Å", "Bader_charge_e": 1.57}]}, {"line": "O 1s", "atom": "O7", "which": "the O whose bonds the defect changes most, or one of several such, which is on or near a site of its own, 2.1 Å from the nearest part of the defect", "neighbours_in_r²SCAN": "1 Hf at 2.14 Å, 3 La at 2.58 to 2.81 Å and 1 Sr at 2.91 Å", "Bader_charge_in_r²SCAN_e": -1.42, "against": "the line of O on the same kind of site in the perfect crystal", "shift_eV": {"r²SCAN": 0.42, "HSE06": 0.42, "PBEsol": 0.38}, "shift_from_the_mean_line_of_all_its_sites_eV": {"r²SCAN": 0.16, "HSE06": 0.16, "PBEsol": 0.12}, "agreement_between_methods": "The three methods agree on the sign. They span 0.04 eV, or 10% of their mean size.", "parts_in_r²SCAN_eV": {"initial_state": 0.22, "screening": 0.2}, "alignment_and_images_included_in_r²SCAN_eV": -0.16, "reference_sites_in_r²SCAN": [{"is_this_atom's": true, "share": 0.33, "neighbours": "6 La at 2.73 Å", "Bader_charge_e": -1.44, "shift_from_the_mean_eV": -0.26}, {"share": 0.67, "neighbours": "4 La at 2.37 to 2.45 Å", "Bader_charge_e": -1.36, "shift_from_the_mean_eV": 0.13}]}], "structure_in_r²SCAN": {"shape": "One Hf lies on a 7-fold site of La, with 6 O at 2.08 to 2.20 Å. One Sr lies on a 7-fold site of La, with 7 O at 2.43 to 3.02 Å. One O lies between the sites, with 4 La at 2.31 to 2.56 Å and 3 O at 2.84 to 2.87 Å. A 4-fold site of O is empty, 2.63 Å from the Hf, 4.52 Å from the Sr and 1.06 Å from the O. The empty site of O is of kind 2 of 2, which has 4 La at 2.37 to 2.45 Å in the perfect crystal.", "largest_force_eV_per_Å": 0.03, "triplet_above_the_closed_shell_at_this_structure_and_k_point_eV": 4.29, "nearest_and_most_shifted_atoms": {"columns": "atom, x, y and z (Å from the defect's middle), Bader charge (e), and initial-state shift (eV; Hf 4f, La 3d, O 1s and Sr 3d) from its own site in the perfect crystal, or for one of the defect's own atoms from its reference", "rows": ["Hf1 -0.471 0.843 1.632 +2.59 -0.14", "Sr2 1.400 -2.507 1.429 +1.58 +0.32", "O3 -0.467 0.846 -2.061 -1.35 -0.28", "O4 -0.528 -0.982 0.629 -1.39 +0.01", "O5 1.136 1.770 0.625 -1.38 +0.18", "O6 -2.095 1.784 0.639 -1.38 +0.17", "O7 1.071 0.002 2.860 -1.42 +0.22", "O8 -2.040 -0.041 2.855 -1.42 +0.29", "O9 -0.475 2.699 2.817 -1.42 +0.25", "La10 -2.463 1.960 -1.757 +2.08 -0.01", "La11 1.529 1.972 -1.766 +2.08 -0.03", "La12 -0.457 -1.442 -1.738 +2.08 -0.08", "O13 3.502 -1.402 0.917 -1.39 -0.16", "O14 1.498 -4.888 0.790 -1.38 -0.21", "O15 1.469 -2.572 -1.058 -1.38 -0.18", "La16 -0.443 0.924 -4.624 +2.09 -0.05", "La17 -2.398 1.957 4.507 +2.09 -0.22", "La18 1.465 1.952 4.505 +2.09 -0.22", "La19 -4.273 0.858 1.432 +2.08 +0.21"]}, "references": {"Hf_La(+1)": "One O lies between the sites, with 4 La at 2.30 to 2.57 Å and 3 O at 2.85 to 2.87 Å. One Hf lies on a 7-fold site of La, with 6 O at 2.11 to 2.17 Å. A 4-fold site of O is empty, 1.06 Å from the O and 2.64 Å from the Hf. Those two atoms are 3.70 Å apart. The empty site of O is of kind 2 of 2, which has 4 La at 2.37 to 2.45 Å in the perfect crystal.", "Sr_La(-1)": "One Sr lies on a 7-fold site of La, with 7 O at 2.44 to 2.85 Å."}, "primitive_cell_Å": ["3.9352 0.0000 0.0000", "-1.9676 3.4080 0.0000", "0.0000 0.0000 6.1270"], "supercell_matrix": [[2, 4, 0], [2, -2, 0], [-1, -2, -2]], "nearest_image_Å": 13.6}, "run_times": ["r²SCAN relaxation in VASP, with core levels and a triplet's single point, 3 runs (120 atoms): 3,214 to 5,527 s each on 16 vCPUs (AMD EPYC).", "r²SCAN relaxation of the perfect cell in VASP, with core levels (120 atoms): 1,021 s on 16 vCPUs (AMD EPYC).", "r²SCAN single point in VASP, and its Bader charges in critic2, 4 runs (120 atoms): 481 to 942 s each on 16 vCPUs (AMD EPYC, Intel Xeon).", "r²SCAN single points without a core hole and with each, in VASP, from a semilocal warm-up, 4 runs (120 atoms): 1,799 to 3,320 s each on 16 vCPUs (AMD EPYC, Intel Xeon).", "HSE06 single point without a core hole, in VASP, from a semilocal warm-up, 4 runs (120 atoms): 1,581 to 1,800 s each on 16 vCPUs (AMD EPYC, Intel Xeon).", "HSE06 single point with a core hole, in VASP, from a semilocal warm-up, 7 runs (120 atoms): 1,027 to 2,911 s each on 16 vCPUs (AMD EPYC, Intel Xeon).", "PBEsol single points without a core hole and with each, in VASP, from a semilocal warm-up, 4 runs (120 atoms): 449 to 1,007 s each on 16 vCPUs (AMD EPYC).", "PBEsol single point without a core hole, in VASP, from a semilocal warm-up (120 atoms): 292 s on 16 vCPUs (AMD EPYC)."]}